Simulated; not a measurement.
{"subject": "Diffusion of one Cr adatom on monolayer 1T-PtSe₂", "series": ["Adatoms on monolayer 1T-PtSe₂, in which the adatom changes", "Cr adatoms on free-standing monolayers, in which the monolayer changes"], "substrate": "The cell has Pt₁₆Se₃₂ and one adatom, in 14.74 × 14.74 Å at 60°, and is 18.2 Å high. The sheet is free-standing, with no atom held, and its unstrained r²SCAN+rVV10 lattice constant is 3.684 Å. The clean slab was relaxed in each semilocal method, also from one random shake, which found nothing lower by over 0.02 eV.", "method": {"r²SCAN+rVV10": "Plane-wave PAW in the DFT code, with a cutoff of 570 eV (the middle of a smooth one), 2 × 2 k-points centred on Γ, Gaussian smearing of 0.01 eV extrapolated to zero, and a dipole correction. Spin is collinear, with a free moment. Each site and saddle is converged to 0.03 eV/Å on DFT's own forces, and each saddle's DFT curvature along its path is negative or nearly zero, unless a doubt says otherwise. Forces had an SCF tolerance of 1e-6 eV an atom, which is looser than the default. Each energy had the default, and the program's search for lower electronic states.", "rev-vdW-DF2": "Converged in the same way at its own lattice constant (+0.9%), with a cutoff of 420 eV. Its points began at r²SCAN+rVV10's, and it had no search of its own for other sites or paths.", "PBEsol": "Converged in the same way at its own lattice constant (+0.4%), with a cutoff of 420 eV. Its points began at r²SCAN+rVV10's, and it had no search of its own for other sites or paths.", "HSE06+D3(BJ)": "Single points on r²SCAN+rVV10's structures, at 420 eV, with the search for lower electronic states. D3 has its published weights, under which its coefficients can jump along a path, so the barriers are HSE06's without it. Only each route's highest saddle was repeated.", "search": "The learned potential PET-OMat-S v1.0.0, corrected to this case's 28 r²SCAN+rVV10 points, proposed the structures. From 8 unlike places it found 2 sites and traced 1 path between sites. Exchange with the surface's atoms isn't covered. Every energy here is DFT's, but which sites a saddle joins, and the stability of each point in other directions, rest on that corrected potential.", "left_out": "The energies have no zero-point or thermal part, and no spin–orbit coupling. The cell is neutral, and the surface has no defects but those named."}, "known_errors": ["Against 87 measured barriers on flat faces, mostly of metals, r²SCAN+rVV10's median error is 26% (0.08 eV), more often too high than too low, which misses our mark of 20%. Between cases that share an adatom or a substrate and differ by over 0.1 eV, it has the right order in 169 of 186 pairs, with a mean error of 47% of the mean difference. The measurements have errors too, and those of different laboratories sometimes differ severalfold. Only 9 of them aren't on metals (Ge(001), Si(001), TiO2(110), graphene), and there the median error is 31% (0.09 eV), or 26% in PBEsol.", "Against 26 measured adsorption energies of metal atoms, nearly all on metals, r²SCAN+rVV10's median error is 26% (0.53 eV; always guessing the measured median gives 15%), and it binds too strongly in 21. That misses our mark of 10%.", "A harder search from other starts, begun on another potential, was made for 10 random cases of this sort. It changed 1 of 8 barriers by over 0.03 eV (+0.03 eV), and 1 more had a value in only one of the searches. Rearranged structures are only met by chance, and it met one over 0.1 eV below the usual search's lowest in none of those cases. In one its lowest site was 0.4 eV (15%) higher.", "In 5 random cases on sheets, a wider cell changed barriers by a mean of 0.01 eV (2% of their mean size) and at most 0.02 eV, and adsorption energies by a mean of 0.03 eV (1% of their mean size) and at most 0.08 eV. In 1 case the larger cell gave no barrier."], "meanings": "An adsorption energy is from the clean slab and the free atom, and is negative where the atom binds. A barrier for hopping is the highest saddle on the lowest route that was found from the adatom's lowest site to a copy of it, less that site's energy. A structure counts as rearranged, and not as a site, if an atom of the slab has left its place, or if the adatom lies over 2 Å below where it would touch the slab from above (by covalent radii).", "doubts": ["Some of these results are doubtful; see the notes after them."], "energies_eV": {"barrier for hopping, in the easiest direction": {"r²SCAN+rVV10": 0.214, "HSE06": 0.048}, "adsorption energy": {"r²SCAN+rVV10": -1.681, "HSE06+D3(BJ)": -1.572}}, "agreement_between_methods": ["The barrier for hopping spans 0.283 eV among these 4 methods, or 131% of their mean size.", "The adsorption energy spans 0.385 eV among these 4 methods, or 22% of their mean size.", "They agree on the sign of each energy that more than one of them gives."], "rates_per_second": {"about": "At 25, 100, 250 and 400 °C, for crossing one copy of that saddle from the site that its barrier counts from, by transition-state theory with no tunnelling or recrossing. Every method takes r²SCAN+rVV10's prefactors, which treat the adatom alone, on a held slab, as a quantum harmonic oscillator. The prefactors haven't been checked against measurements, and an error of 0.1 eV in a barrier changes a rate 49-fold at 25 °C and 5.6-fold at 400 °C.", "hopping, in the easiest direction": {"prefactor": "3.6e12, 3.6e12, 3.6e12, 3.6e12 (from vibrations of 3.8, 3.8 and 4.9 THz at the site, and 4.1 and 4.8 THz across the saddle)", "note": "The barrier is under 3 kT from 25 °C in HSE06. The motion is then no longer by separate hops, and the rate is only a scale.", "r²SCAN+rVV10": "8.8e8, 4.7e9, 3.1e10, 9.0e10", "rev-vdW-DF2": "8.5e7, 7.2e8, 8.3e9, 3.2e10", "PBEsol": "9.2e6, 1.2e8, 2.3e9, 1.2e10", "HSE06": "5.6e11, 8.1e11, 1.2e12, 1.6e12", "fastest_over_slowest": "6.1e4, 6.6e3, 5.3e2, 1.3e2"}}, "routes_in_r²SCAN+rVV10": {"barrier for hopping, in the easiest direction": "Routes of this height span the whole plane. On the corrected potential one of them has 2 moves, of 2.1 and 2.1 Å, and advances by (1.8, -3.2) Å."}, "sites_and_saddles_in_r²SCAN+rVV10": {"lowest site": {"place": "the site above Pt", "nearest_neighbours_A": "3 Se at 2.54, 1 Pt at 2.83", "height_over_the_clean_slab's_outermost_atom_A": 1.43, "most_displaced_atom_of_the_slab": "Pt, by 0.07 Å", "adatom's_Bader_charge_e": 0.83, "adatom's_Hirshfeld_moment_muB": 4.36, "cell's_moment_muB": 4.5, "atoms_around_the_adatom_A": "Cr 0.00 0.00 0.00; Se -1.83 1.06 -1.41; Se 0.00 -2.12 -1.41; Se 1.83 1.06 -1.41; Pt 0.00 0.00 -2.83; Se -3.69 -2.13 -1.43; Se 0.00 4.27 -1.43; Se 3.69 -2.13 -1.43"}, "saddle of the hop": {"energy_over_the_lowest_site_eV": 0.214, "place": "1.0 Å from the site above a chalcogen of the lower plane", "nearest_neighbours_A": "2 Se at 2.49, 1 Pt at 3.16", "height_over_the_clean_slab's_outermost_atom_A": 1.7, "most_displaced_atom_of_the_slab": "Se, by 0.10 Å", "adatom's_Bader_charge_e": 0.69, "adatom's_Hirshfeld_moment_muB": 4.7, "cell's_moment_muB": 6.0, "highest_filled_and_lowest_empty_level_at_the_sampled_k_points_from_the_vacuum_eV": {"r²SCAN+rVV10": [-4.28, -4.15], "HSE06+D3(BJ)": [-4.18, -3.87]}, "adatom's_rough_share_of_the_motion_along_the_path": 0.95, "atoms_around_the_adatom_A": "Cr 0.00 0.00 0.00; Se 0.95 -1.63 -1.63; Se -0.94 1.64 -1.63; Pt 0.95 0.55 -2.96; Se -2.73 -1.58 -1.65; Se 2.80 1.62 -1.66; Pt -2.74 0.54 -2.99; Pt -0.90 -2.65 -2.99"}, "other site 1": {"energy_over_the_lowest_site_eV": 0.002, "place": "the site above a chalcogen of the lower plane", "nearest_neighbours_A": "3 Se at 2.54", "height_over_the_clean_slab's_outermost_atom_A": 1.47, "most_displaced_atom_of_the_slab": "Se, by 0.12 Å", "adatom's_Bader_charge_e": 0.79, "adatom's_Hirshfeld_moment_muB": 4.46, "cell's_moment_muB": 6.0, "highest_filled_and_lowest_empty_level_at_the_sampled_k_points_from_the_vacuum_eV": {"r²SCAN+rVV10": [-4.38, -4.17]}, "atoms_around_the_adatom_A": "Cr 0.00 0.00 0.00; Se -1.86 -1.07 -1.35; Se 1.86 -1.07 -1.35; Se 0.00 2.15 -1.35; Pt 0.00 -2.13 -2.71; Pt -1.85 1.07 -2.71; Pt 1.85 1.07 -2.71; Se 0.00 0.00 -4.03"}}, "clean_surface": {"band_edges_on_a_Γ_centred_3x3_mesh_from_the_vacuum_eV": {"r²SCAN+rVV10": [-5.95, -4.36], "HSE06+D3(BJ)": [-6.08, -4.12]}, "the_same_at_the_k_points_of_the_adatom's_runs,_which_can_miss_the_edges": {"r²SCAN+rVV10": [-5.95, -4.35], "HSE06+D3(BJ)": [-6.08, -4.12]}}, "free_atom": {"moment_muB": {"r²SCAN+rVV10": 6.0, "rev-vdW-DF2": 6.0, "PBEsol": 6.0, "HSE06+D3(BJ)": 6.0}}, "notes_on_the_results": {"doubts": ["In r²SCAN+rVV10 the lowest site has partly filled or nearly touching levels, so the energy and moment there may depend on the cell and the k-mesh, and no polaron was sought.", "For the other site 1, the program warned in rev-vdW-DF2 of reoriented spins.", "For the lowest site, the program warned in HSE06+D3(BJ) of excitonic instability.", "In HSE06+D3(BJ) the lowest site has partly filled or nearly touching levels, so the energy and moment there may depend on the cell and the k-mesh, and no polaron was sought.", "In r²SCAN+rVV10 and HSE06+D3(BJ) the spin differs between a site and its saddle. The barrier assumes that it changes freely, and a crossing of the two states elsewhere on the path could lie higher."]}, "run_times": ["r²SCAN+rVV10 scan of a sheet's lattice constant in the DFT code (3 atoms): 21 s on 8 vCPUs (AMD EPYC).", "r²SCAN+rVV10 relaxation of a clean slab (48 atoms): 189 s on 16 vCPUs (AMD EPYC).", "search for sites and paths on the learned potential PET-OMat-S v1.0.0 (49 atoms): 81 s on 8 vCPUs (AMD EPYC).", "r²SCAN+rVV10 single points that steer the search in the DFT code, 5 runs (49 atoms): 15 to 31 s each on one H100.", "search for sites and paths on the learned potential PET-OMat-S v1.0.0, corrected to the DFT points so far, 3 runs (49 atoms): 59 to 218 s each on 8 vCPUs (AMD EPYC, Intel Xeon).", "r²SCAN+rVV10 points that settle a minimum, and its search for lower states, in the DFT code, 2 runs (49 atoms): 58 to 60 s each on one H100.", "r²SCAN+rVV10 points that settle a saddle, and its search for lower states, in the DFT code (49 atoms): 66 s on one H100.", "r²SCAN+rVV10 single point of a clean slab, with the search for lower states, in the DFT code (48 atoms): 529 s on 16 vCPUs (Intel Xeon).", "r²SCAN+rVV10 states of a free atom in the DFT code (1 atoms): 37 s on 8 vCPUs (AMD EPYC).", "r²SCAN+rVV10 single point of a clean slab, for its band edges, in the DFT code (48 atoms): 19 s on 32 vCPUs (Intel Xeon).", "r²SCAN+rVV10 single points for the adatom's vibrations in the DFT code, 2 runs (49 atoms): 30 to 32 s each on one H100.", "rev-vdW-DF2 scan of a sheet's lattice constant in the DFT code (3 atoms): 20 s on 8 vCPUs (AMD EPYC).", "rev-vdW-DF2 relaxation of a clean slab, 2 runs (48 atoms): 35 to 145 s each on 16 vCPUs (Intel Xeon, Intel Xeon Platinum 8488C).", "rev-vdW-DF2 single point of a clean slab, with the search for lower states, in the DFT code (48 atoms): 95 s on 16 vCPUs (Intel Xeon).", "rev-vdW-DF2 states of a free atom in the DFT code (1 atoms): 19 s on 8 vCPUs (AMD EPYC).", "rev-vdW-DF2 points that settle a minimum, and its search for lower states, in the DFT code, 2 runs (49 atoms): 26 to 39 s each on one H100.", "rev-vdW-DF2 points that settle a saddle, and its search for lower states, in the DFT code (49 atoms): 42 s on one H100.", "PBEsol scan of a sheet's lattice constant in the DFT code (3 atoms): 13 s on 8 vCPUs (AMD EPYC).", "PBEsol relaxation of a clean slab, 2 runs (48 atoms): 21 to 378 s each on 16 vCPUs (AMD EPYC, Intel Xeon).", "PBEsol single point of a clean slab, with the search for lower states, in the DFT code (48 atoms): 104 s on 16 vCPUs (Intel Xeon).", "PBEsol states of a free atom in the DFT code (1 atoms): 10 s on 8 vCPUs (AMD EPYC).", "PBEsol points that settle a minimum, and its search for lower states, in the DFT code, 2 runs (49 atoms): 26 to 33 s each on one H100.", "PBEsol points that settle a saddle, and its search for lower states, in the DFT code (49 atoms): 36 s on one H100.", "HSE06+D3(BJ) single point of a clean slab, with the search for lower states, in the DFT code (48 atoms): 36 s on one H100.", "HSE06+D3(BJ) states of a free atom in the DFT code (1 atoms): 38 s on 8 vCPUs (AMD EPYC 9755).", "HSE06+D3(BJ) single point of a clean slab, for its band edges, in the DFT code (48 atoms): 9 s on one H100.", "HSE06+D3(BJ) single points, with the search for lower states, in the DFT code (49 atoms): 78 s on one H100."]}